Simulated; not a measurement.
{"formula": "TlAg2ScF6", "space_group": "R-3", "property": "spin–orbit splittings at the band edges", "method": {"name": "r²SCAN with spin–orbit coupling", "program": "dft", "known_error": "In our tests on 11 semiconductors with no atom heavier than tellurium, r²SCAN's split-off energies were typically 5% under the measured ones (in Carrier and Wei, arXiv:cond-mat/0403409), while its gaps are usually too narrow, and its spin splittings have had only one test against measurement (Sakano et al., arXiv:1205.3005)."}, "notes": ["The bands, and so the gap, were made self-consistent with spin–orbit coupling, with no atom moved.", "The crystal has an inversion, which with time reversal keeps every level twofold, so no band's spins are split.", "Coordinates of k are in the reciprocal axes of the conventional cell.", "The remaining notes are on the crystal's structure and ground state.", "r²SCAN puts Cu's and Ag's filled d levels too high, so such a compound's gap is typically 1 to 2 eV too narrow, and can close.", "With spin–orbit coupling a gap in r²SCAN is usually too narrow, so it needn't be nearer the real one than the gap without."], "structure": {"cell": {"a": 6.252, "c": 14.948}, "sites": [["Tl", "3a", 0, 0, 0], ["Ag", "6c", 0, 0, 0.2763], ["Sc", "3b", 0, 0, 0.5], ["F", "18f", 0.0139, 0.2678, 0.4204]], "relaxed_in": "r²SCAN", "starting_structure": "a calculated one from the Alexandria database"}, "values": {"r²SCAN_gap_without_the_coupling_eV": 3.8, "r²SCAN_gap_with_the_coupling_eV": 3.58, "valence_top_at": "near k = (0.08, 0.21, 0.12)", "conduction_bottom_at": "zone-boundary point k = (0, 0, 1.5)", "valence_spin_splitting_meV": 0, "valence_spin_splitting_coefficient_α_eV_Å": 0, "conduction_spin_splitting_meV": 0, "conduction_spin_splitting_coefficient_α_eV_Å": 0}, "ground_state": {"method": "r²SCAN", "program": "dft", "energy_above_hull_meV_per_atom": 38, "magnetic_order": "none"}, "notes_on_the_results": {"notes": ["Without the coupling, neither edge is a threefold level that lies clear of the other bands, so no split-off energy is given."]}, "run_times": {"this_property": ["r²SCAN+SOC single point with band energies (10 atoms, 4×4×4 k-mesh, with a search for the band edges over many further k-points): 9 s on 16 vCPUs (Intel Xeon)."]}}